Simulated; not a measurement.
{"formula": "TiCoRhAl", "space_group": "F-43m", "property": "Bader charges", "method": {"name": "r²SCAN, with Bader's analysis of the density", "program": "our DFT code", "known_error": "In our tests on over 100 crystals, our DFT code's and VASP's mean charges of an element differed by 0.01 e in the median, and by about 0.3 e at most, in perchlorates, where our DFT code's match a calculation with all the electrons."}, "notes": ["A Bader charge is not an oxidation state: in a salt it's usually smaller, and in an alloy it also counts how the atoms share the space.", "Our own script averages the atoms' charges, and gives any maximum of the density on a bond between two like atoms of a non-metal or metalloid to those atoms.", "Electrons between the atoms, as in an electride, count as an atom's unless the density has a maximum there.", "The remaining notes are on the crystal's structure and ground state.", "r²SCAN can give a metal moments that are too large, or that the real one lacks, and can choose the wrong order."], "structure": {"cell": {"a": 5.971}, "sites": [["Ti", "4a", 0, 0, 0], ["Co", "4c", 0.25, 0.25, 0.25], ["Rh", "4d", 0.75, 0.75, 0.75], ["Al", "4b", 0.5, 0.5, 0.5]], "relaxed_in": "r²SCAN", "starting_structure": "a calculated one from the Open Quantum Materials Database"}, "values": {"mean_charges_e": {"Ti": 1.46, "Co": -0.93, "Rh": -2.27, "Al": 1.74}, "mean_basin_volumes_Å3": {"Ti": 9.1, "Co": 15.3, "Rh": 22.3, "Al": 6.5}}, "ground_state": {"method": "r²SCAN", "program": "our DFT code", "energy_above_hull_meV_per_atom": 0, "magnetic_order": "antiferromagnetic"}, "run_times": {"this_property": ["Our DFT code, r²SCAN single point with Bader charges (8 atoms, 810 k-points, spin-polarised): 2.1 min on 4 vCPUs (AMD EPYC)."]}}